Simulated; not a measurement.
{"fragment": "Al(CH3)2Cl", "formula": "AlC2H6Cl", "covered_by": "CH2CHCH2*, 3 in the cell, or 3.3 a nm²", "face": "CoAl(110)", "about": "Part of a network of reactions for the thermal atomic layer deposition of CoAl on itself. The slab was cut from the crystal at rev-vdW-DF2's lattice (a = 2.839 Å), and is 6.2 Å thick, with its lowest 50% of atoms held and Al and Co outermost. It's the face that NiAl and RhAl have lowest in rev-vdW-DF2, and its surface energy is 5% above that of CoAl's own lowest, (210), at the middle of the film's range of chemical potentials. In rev-vdW-DF2's tests of this slab with Cl, CO and an adatom, a finer k-mesh than the energies' moved an energy of adsorption by up to 0.02 eV (0.8%), a wider cell (where the site was the same) by 0.006 eV (0.3%), and more held layers by 0.04 eV (1.9%), where the percentages are of those energies' mean size. The clean slab has no moment in rev-vdW-DF2, but r²SCAN+rVV10 has a magnetic state that is 41 meV an atom lower, which isn't used.", "method": "Plane-wave PAW DFT in our DFT code. rev-vdW-DF2 made the structures and vibrations, from starts that learned potentials proposed, and r²SCAN+rVV10, optB88-vdW and RPBE are single points on those structures. optB88-vdW is close kin to rev-vdW-DF2, so their agreement shows little. RPBE has no dispersion, so it binds large fragments too weakly, to the slab and to each other. A star marks what is adsorbed. Energies are electronic, with no zero-point energy unless they say so. PET-MAD ran with D3 dispersion. The slab is Al32Co32, with its lowest 32 atoms held, in a cell of 0.91 nm² by 25 Å, with a dipole correction. Its k-mesh is 2×2 shifted for structures and 3×3 shifted for energies, which are extrapolated from a Gaussian smearing of 0.2 eV. Each energy had a search for lower electronic states. rev-vdW-DF2's also tested for a magnet, and the other methods have spin only where it found one. In a bond or a structure the slab's atoms are marked (s) and the layer's (l), and z is from the slab's highest atom under the layer alone. Atoms count as bonded within 1.22 times the sum of their covalent radii plus 0.1 Å, and hollows of different stacking aren't told apart. Wavenumbers are with the slab held still, so by the reduced mass the stretch of a bond to one of its atoms is too low, by up to about half where that atom is much the lighter. The layer is held still too, so the stretch of a heavy atom's bond to one of its light atoms can be several times too low. The layer's copies are spectators, and whatever the equation names is added to them. Every structure has that same count, which stay whole on the slab but are arranged anew, and its energy is taken against the layer alone, as its own search arranged it, which needn't be the lowest way. What is added can squeeze the spectators into the rest of a small cell, which can cost more than on a wide face at this coverage. Only a metal atom that is added, bare or in a complex, may bond to spectators, and not if one of its ligands is their like. Any other bond to one counts as another species, and so as another step. Whether such a layer would form, or last at a process's temperature, isn't tested here.", "the_layer_alone_in_rev-vdW-DF2": {"copies_by_their_bonds": {"C to 1 Co (×3)": 2, "C to 1 Al and 1 Co; C to 1 Co (×2)": 1}}, "known_errors": ["Against 9 binding energies of H, O and small molecules on Ru, Rh and Ir, derived from measurements, the mean absolute error was 0.33 eV (29% of the mean size) in rev-vdW-DF2, 0.49 (43%) in r²SCAN+rVV10, 0.33 (29%) in optB88-vdW and 0.29 (25%) in RPBE. In rev-vdW-DF2, all of them were too strong. RPBE's error is mostly that of NH₃ and two alkanes, which it binds too weakly or not at all. In rev-vdW-DF2, 7 differences between them of over 0.2 eV (0.61 on average) were 25% off, and 100% had the right sign. So rev-vdW-DF2 missed our pass mark (0.2 eV and 25%, with differences under 50% off and 85% right in sign). Trends between faces are barely tested. No measured case had a halogen, a precursor or a large ligand, or was on Mo or a compound.", "In all 26 whole reactions that were checked against tabulated enthalpies (of metal halides, carbonyls and RuO₄), all four methods put the way from the gaseous precursor to the film too far uphill, by a mean 1.6 to 1.9 eV a molecule (47% to 57% of the mean size). Their spread doesn't show this error, and how it's shared among the steps is unknown.", "That check is of clean faces. Among spectators only two values were checked, water's binding among O on Ru and CO's barrier to burning among O on Rh (with 0.44 of a layer, against the measured 0.5), and the mean absolute error was 0.18 eV (20% of the mean size) in rev-vdW-DF2, 0.33 (37%) in r²SCAN+rVV10, 0.18 (21%) in optB88-vdW and 0.27 (30%) in RPBE. These are too few for a pass.", "A lower arrangement may exist. A fragment that is no step's reactant has seldom had such a start.", "Of 161 random states and tops on covered faces, a search twice as long from another seed found one lower by over 0.1 eV for 29 (18%), by 1.12 eV at most, and only a higher one for 25. It found one for 1 of the 2 that had none.", "In 14 random cases with no spin in the narrower cells, VASP's r²SCAN+rVV10 gave the saddles' heights over their two ends within 0.008 eV of this program's on average (1.0% of their mean size), and 0.04 eV at worst."], "search": "The learned potential PET-MAD relaxed 56 starts, and then 32 changes to the lowest. The starts brought the free molecule down onto the layer or into a hole in it, or took its poses from the clean face, so a lower form may lie behind a barrier. Some were set aside, as it broke up (1 start). Another learned potential relaxed the lowest again. DFT relaxed 6 of the proposed structures.", "reaction": "Al(CH3)2Cl(g) → Al(CH3)2Cl*", "its_energy_eV": {"covered": {"rev-vdW-DF2": -1.47, "r²SCAN+rVV10": -1.83, "optB88-vdW": -1.46, "RPBE": 0.23, "range": "2.06 eV, 165% of their mean size (0.37 eV without RPBE)", "signs": "differ, but only by RPBE's"}, "clean": {"rev-vdW-DF2": -1.55, "r²SCAN+rVV10": -1.72, "optB88-vdW": -1.54, "RPBE": -0.54}}, "rise_from_the_clean_face_eV": {"rev-vdW-DF2": 0.08, "r²SCAN+rVV10": -0.11, "optB88-vdW": 0.08, "RPBE": 0.76, "range": "0.87 eV, 338% of their mean size (0.19 eV without RPBE)", "signs": "differ"}, "entrance": "PET-MAD pressed the molecule through the layer onto the slab and lifted it off in several ways, and DFT relaxed only the highest point of the lowest one or two, with the height of its centre held and springs that keep its bonds from stretching far, which can raise it. A point whose layer then moved by over 0.8 Å is passed over, so the easiest way in may be lower. It lay 5.1 Å from the slab, and at -0.33 eV against the free molecule in rev-vdW-DF2. So no clear barrier over the gas was seen, but the potential may hide one further in. The layer moved by up to 0.5 Å in that relaxation, so a point further in may lie higher.", "in_rev-vdW-DF2": {"bonded": "Al to 1 Co; Cl to 1 Co", "bonded_on_the_clean_face": "Al to 2 Al and 2 Co; Cl to 1 Co", "bonds_to_the_slab_Å": {"Al1–Co(s)": [2.46], "Cl10–Co(s)": [2.32]}, "own_bonds_Å": {"Al1–C2": 2.0, "Al1–C6": 2.0, "Al1–Cl10": 2.37}, "bader_charge_e": -0.07, "bader_charges_e": {"Al1": 2.1, "C2": -0.66, "C6": -0.66, "Cl10": -0.71}, "work_function_eV": {"the_layer_alone": 4.0, "with_it": 4.45}, "wavenumbers_cm-1": "90 95 109 141 163 168 180 186 203 214 242 286 537 547 591 604 638 685 1151 1161 1395 1398 1404 1410 2910 2914 2972 2977 3018 3027", "to_the_nearest_spectators_Å": ["H4–H(l) 1.94", "Cl10–H(l) 2.58", "Al1–H(l) 2.68"], "structure_Å": "Al1 0.00 0.00 2.26; C2 0.98 -1.25 3.48; H3 0.28 -1.99 3.91; H4 1.85 -1.80 3.11; H5 1.33 -0.63 4.32; C6 -1.40 0.80 3.45; H7 -1.97 1.66 3.05; H8 -2.13 0.08 3.84; H9 -0.83 1.18 4.32; Cl10 1.45 1.87 2.26; Co(s) -0.25 -0.37 -0.16; Co(s) 1.37 1.91 -0.06; H(l) 2.80 -2.95 1.86; H(l) 3.27 0.04 2.29; H(l) -2.11 -1.64 2.38"}, "doubts": ["Some of these results are doubtful; see the notes after them."], "notes_on_the_results": {"doubts": ["In rev-vdW-DF2 1 of 5 starts of Al(CH3)2Cl* on the clean face didn't stay as they were. The lowest of those became Al(CH3)Cl* + CH3*, 0.42 eV below the given state, which may be short-lived.", "On PET-MAD 31 of 112 starts of Al(CH3)2Cl* on the clean face broke up, so it may split as it lands. Its state is only the lowest that stayed whole."]}, "run_times": ["a search for a fragment's layers with the learned potential PET-MAD (128 atoms): 2,204 s on 16 vCPUs (AMD EPYC).", "anneals by molecular dynamics, and relaxations with a learned potential, and not DFT (88 atoms): 140 s on one shared H100.", "relaxations with a learned potential, and not DFT, 2 runs (88 to 98 atoms): 2 s each on one shared H100.", "rev-vdW-DF2 relaxation of a slab in our DFT code, 10 runs (88 to 98 atoms): 78 to 278 s each on 16 vCPUs (AMD EPYC, Intel Xeon).", "rev-vdW-DF2 single point on a slab in our DFT code, with a search for lower electronic states, 7 runs (88 to 98 atoms): 43 to 1,300 s each on 16 vCPUs (AMD EPYC, Intel Xeon).", "a search for a fragment's poses with the learned potential PET-MAD (74 atoms): 1,308 s on 16 vCPUs (AMD EPYC).", "a search for a fragment's poses among spectators with the learned potential PET-MAD (98 atoms): 659 s on 16 vCPUs (AMD EPYC).", "r²SCAN+rVV10 single point on a slab in our DFT code, with a search for lower electronic states, 4 runs (88 to 98 atoms): 83 to 371 s each on 16 vCPUs (AMD EPYC, Intel Xeon).", "optB88-vdW single point on a slab in our DFT code, with a search for lower electronic states, 4 runs (88 to 98 atoms): 51 to 107 s each on 16 vCPUs (AMD EPYC, Intel Xeon).", "RPBE single point on a slab in our DFT code, with a search for lower electronic states, 4 runs (88 to 98 atoms): 26 to 106 s each on 16 vCPUs (AMD EPYC, Intel Xeon).", "rev-vdW-DF2 force constants of an adsorbate by finite differences in our DFT code, 2 runs (98 atoms): 291 to 433 s each on 16 vCPUs (AMD EPYC, Intel Xeon).", "rev-vdW-DF2 relaxation with a molecule's height held in our DFT code, with the learned potential PET-MAD choosing the steps, 2 runs (98 atoms): 100 to 352 s each on 16 vCPUs (AMD EPYC, Intel Xeon)."]}